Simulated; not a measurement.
{"formula": "YAuTe2", "space_group": "Cc", "property": "electric field gradients and quadrupole couplings", "method": {"name": "r²SCAN+rVV10", "program": "dft", "known_error": "These runs use's own PAW data, which differ from the ground state's."}, "notes": ["The gradients are for atoms at rest. Vzz is the tensor's principal value of largest size. A coupling is the size of eQVzz/h, for the isotope's tabulated quadrupole moment Q (Stone, IAEA, INDC(NDS)-0833, 2021). A site's number counts its element's sites in the structure's order.", "Spin–orbit coupling is left out, which can move the gradients at and beside Au and Te. In our tests it moved some heavy elements' by next to nothing, and Bi's in Bi₂Se₃ by over half.", "The remaining notes are on the crystal's structure and ground state.", "Without spin–orbit coupling, a narrow gap in r²SCAN+rVV10 of a compound of Sb, Te, Hg or Tl can be too wide as well as too narrow.", "With spin–orbit coupling a gap in r²SCAN+rVV10 is usually too narrow, so it needn't be nearer the real one than the gap without."], "caution": "Some of these results are doubtful; see the notes after them.", "values": {"sites": {"Y": {"Vzz_1e21_V_per_m2": 2.54, "asymmetry": 0.73}, "Au": {"Vzz_1e21_V_per_m2": 39.9, "asymmetry": 0.34, "Vzz_axis": "at 83° to its shortest bond (to Te)", "isotope": "197Au", "quadrupole_coupling_size_MHz": 527, "highest_NQR_line_MHz": 269}, "Te1": {"Vzz_1e21_V_per_m2": 28.0, "asymmetry": 0.94}, "Te2": {"Vzz_1e21_V_per_m2": 25.8, "asymmetry": 0.3}}}, "structure": {"cell": {"a": 8.891, "b": 8.665, "c": 7.703, "beta": 125.65}, "sites": [["Y", "4a", 0, 0.1185, 0], ["Au", "4a", 0.2595, 0.1286, 0.8663], ["Te", "4a", 0.2272, 0.1515, 0.4883], ["Te", "4a", 0.223, 0.4003, 0.0093]], "relaxed_in": "r²SCAN+rVV10", "starting_structure": "a calculated one from the Alexandria database"}, "ground_state": {"method": "r²SCAN+rVV10", "program": "dft", "energy_above_hull_meV_per_atom": 91, "magnetic_order": "none"}, "notes_on_the_results": {"notes": ["By Löwdin's projections in the DFT code, Au's d orbitals hold 9.73 electrons, and dxy + dx²−y² − (dxz + dyz)/2 − dz² is −0.04, with z along the axis of Vzz. These counts move charge from anions to cations, so they compare only between sites with like neighbours, and to about 0.03 electron. A positive imbalance makes Vzz more positive, but uneven p orbitals, which aren't counted, often outweigh it.", "The gradient at Au is less sure than the known error says. Those of linear gold(I) were 11 to 38% too small, and those of square-planar gold(III) up to 1.9 mm/s off, most of all where the measured one is near zero.", "Where the asymmetry is near 1, Vzz's sign and axis say little.", "The remaining notes are on the crystal's structure and ground state.", "Another structure of this formula, one from Alexandria in space group Cm, lies 47 meV per atom below the crystal."]}, "run_times": {"this_property": ["r²SCAN+rVV10 single point with electric field gradients (8 atoms, 144 k-points): 44 s on 4 vCPUs (Intel Xeon).", "r²SCAN+rVV10 single point (8 atoms, 144 k-points): 70 s on 4 vCPUs (Intel Xeon).", "Together these used 7.6 vCPU-minutes."]}}